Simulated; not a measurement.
{"formula": "Cs2SrSnBr6", "space_group": "P4/mmm", "property": "spin–orbit splittings at the band edges", "method": {"name": "r²SCAN with spin–orbit coupling", "program": "dft", "known_error": "In our tests on 11 semiconductors with no atom heavier than tellurium, r²SCAN's split-off energies were typically 5% under the measured ones (in Carrier and Wei, arXiv:cond-mat/0403409), while its gaps are usually too narrow, and its spin splittings have had only one test against measurement (Sakano et al., arXiv:1205.3005)."}, "notes": ["The bands, and so the gap, were made self-consistent with spin–orbit coupling, with no atom moved.", "The crystal has an inversion, which with time reversal keeps every level twofold, so no band's spins are split.", "The remaining notes are on the crystal's structure and ground state.", "The gap of a halide in r²SCAN+rVV10 is typically 25 to 35% too narrow, by our tests.", "With spin–orbit coupling a gap in r²SCAN+rVV10 is usually too narrow, so it needn't be nearer the real one than the gap without."], "values": {"r²SCAN_gap_without_the_coupling_eV": 1.43, "r²SCAN_gap_with_the_coupling_eV": 1.21, "valence_top_at": "A", "conduction_bottom_at": "M", "valence_spin_splitting_meV": 0, "valence_spin_splitting_coefficient_α_eV_Å": 0, "conduction_spin_splitting_meV": 0, "conduction_spin_splitting_coefficient_α_eV_Å": 0}, "structure": {"cell": {"a": 5.845, "c": 11.725}, "sites": [["Cs", "2g", 0, 0, 0.2558], ["Sr", "1c", 0.5, 0.5, 0], ["Sn", "1d", 0.5, 0.5, 0.5], ["Br", "2e", 0, 0.5, 0.5], ["Br", "2f", 0, 0.5, 0], ["Br", "2h", 0.5, 0.5, 0.2533]], "relaxed_in": "r²SCAN+rVV10", "starting_structure": "a calculated one from the Alexandria database"}, "ground_state": {"method": "r²SCAN+rVV10", "program": "dft", "energy_above_hull_meV_per_atom": 34, "magnetic_order": "none"}, "notes_on_the_results": {"notes": ["Without the coupling, neither edge is a threefold level that lies clear of the other bands, so no split-off energy is given."]}, "run_times": {"this_property": ["r²SCAN single point, 2 runs (10 atoms): 6 s (32 k-points) and 7 s (100 k-points) on 4 vCPUs (AMD EPYC).", "r²SCAN single point with band energies, 4 runs (10 atoms, 32 k-points): from 6 s (bands at 6 k-points) to 11 s (bands at 25 k-points) on 4 vCPUs (AMD EPYC), summing to 32 s.", "r²SCAN+SOC single point with band energies (10 atoms, 32 k-points, with a search for the band edges over many further k-points): 16 s on 16 vCPUs (Intel Xeon).", "Together these used 7.3 vCPU-minutes."]}}